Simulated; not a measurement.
{"formula": "SrGa2P2", "space_group": "P2_1/c", "property": "refractive index and optical absorption", "method": {"name": "r²SCAN by independent particles, moved to HSE06's gap, without excitons, local fields, phonons or spin–orbit coupling", "program": "dft", "known_error": "In our tests on 54 crystals with direct gaps over 1.2 eV, it missed the refractive index measured below the gap by 3% on average, while Abbe numbers were about a quarter too high, and absorption near the edge was often only half the measured."}, "notes": ["The onsets share the error of HSE06's gap. In our tests on 150 semiconductors to which it gave 1 to 4 eV, HSE06 missed the measured gap by 0.3 eV on average, and was up to about 1 eV too narrow in ionic ones.", "Coordinates of k are in the reciprocal axes of the conventional cell.", "The remaining notes are on the crystal's structure and ground state.", "The gap in r²SCAN is typically 20 to 30% too narrow, by our tests."], "caution": "Some of these results are doubtful; see the notes after them.", "values": {"refractive_index_at_long_wavelengths": 3.2, "electronic_permittivity": 10.3, "refractive_index_at_589_nm": 3.93, "refractive_index_at_589_nm_by_polarisation": {"nearly perpendicular to the bc plane": 3.6, "at 5° from c": 3.96, "along b": 4.21}, "birefringence_at_long_wavelengths": 0.225, "birefringence_at_589_nm": 0.611, "abbe_number": null, "onset_of_direct_absorption_at_1_per_μm_eV": 2.04, "onset_above_band_gap_eV": 0.33, "onset_of_direct_absorption_at_10_per_μm_eV": 2.39, "direct_absorption_at_589_nm_per_μm": 1.9, "efficiency_of_an_ideal_solar_cell_0.5_μm_thick_by_direct_absorption_percent": 18.1}, "structure": {"cell": {"a": 7.178, "b": 9.555, "c": 7.274, "beta": 115.42}, "sites": [["Sr", "4e", 0.0742, 0.1086, 0.2752], ["Ga", "4e", 0.4341, 0.0129, 0.7612], ["Ga", "4e", 0.4412, 0.7123, 0.8675], ["P", "4e", 0.2302, 0.6759, 0.0443], ["P", "4e", 0.2834, 0.111, 0.9716]], "relaxed_in": "r²SCAN", "starting_structure": "a guess, made by putting other elements into another crystal's structure, and relaxing or resizing it with learned potentials"}, "ground_state": {"method": "r²SCAN", "program": "dft", "energy_above_hull_meV_per_atom": 35, "magnetic_order": "none"}, "notes_on_the_results": {"notes": ["Every transition is moved up by 0.27 eV, which makes the least direct gap 1.93 eV, as in HSE06. The band gap in HSE06 is 1.71 eV, and without phonons nothing is absorbed between the two.", "The transition across r²SCAN's least direct gap, at a point near k = (0.21, 0.3, −0.14), is weak: its Kane energy 2|p|²/m is 0.04 eV, as a mean over polarisations. The first transition at that point whose mean Kane energy is 1 eV or more lies 0.69 eV higher.", "Some polarisation reaches 1 per μm at 2.02 eV, and at 2.13 eV all of them do, a spread of 0.11 eV. The first polarisation lies along b and the last nearly perpendicular to the bc plane, 90° apart.", "Up to 9 eV, the mean ε₂, smoothed by 0.1 eV, has a peak of 19 at 4.4 eV.", "Light of 589 nm lies above the direct gap, so the index there is the real part of a complex one, which we haven't tested and which can change fast with the wavelength. The mean index rises by 0.5235 from 656 to 486 nm, for an Abbe number of 5.6, which doesn't count, since the crystal absorbs at or near those wavelengths.", "Sunlight (AM1.5G) offers 22.2 mA/cm² above the band gap of 1.71 eV, of which a film 500 nm thick on a mirror, with no reflection at its front, absorbs 14.1 by direct transitions. With only the radiative loss of a perfect absorber with that gap, a film's efficiency would be 18.1%.", "The remaining notes are on the crystal's structure and ground state.", "The crystal lies 35 meV per atom above another structure of this formula, one built by analogy with a form of SrGa₂As₂, in space group P2/m."]}, "run_times": {"this_property": ["HSE06 single point with band energies (20 atoms, 45 k-points, bands at 11 k-points): 34 s on 32 vCPUs (Intel Xeon).", "r²SCAN single point with independent-particle optics (20 atoms, 48 k-points, 196 bands, k·p interpolation between the k-points): 3.9 min on 4 vCPUs (Intel Xeon).", "r²SCAN single point with independent-particle optics (20 atoms, 48 k-points, 1 k-point for the optics, 54 empty bands): 71 s on 4 vCPUs (Intel Xeon).", "Together these used 39 vCPU-minutes."]}}